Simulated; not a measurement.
{"formula": "BaSr2CaSb2O", "space_group": "I4mm", "property": "Raman spectrum", "method": {"name": "harmonic modes at Γ, from force constants by displacements in r²SCAN+rVV10, and Born charges and Raman tensors by perturbation theory in r²SCAN, with Placzek's formula for a powder's areas at 532 nm and 300 K, off resonance", "program": "The DFT code, with our own scripts for the modes, their symmetries and their areas", "known_error": "In our tests on 40 insulators, half of 110 measured Raman lines were met within 1.4%, and nine in ten within 7%; the line of largest area was the one that is measured strongest in 8 of 10 crystals (whose spectra we took from memory), and no efficiency was set against a measured one."}, "notes": ["Strongest means of largest area. Widths aren't calculated, and a narrow line may stand taller.", "Only a few kinds of bond are examined in naming a mode's motion, so it may also stretch others.", "Stability away from Γ wasn't calculated.", "The values leave out spin–orbit coupling.", "The remaining notes are on the crystal's structure and ground state.", "The gap in r²SCAN+rVV10 is typically 20 to 30% too narrow, by our tests.", "With spin–orbit coupling a gap in r²SCAN+rVV10 is usually too narrow, so it needn't be nearer the real one than the gap without."], "caution": "Some of these results are doubtful; see the notes after them.", "values": {"lines_allowed_by_symmetry": 12, "strongest_line_cm-1": 100, "strongest_line_percent_of_area": 22, "strongest_line_efficiency_1e-9_per_cm_per_sr": 380, "total_efficiency_1e-9_per_cm_per_sr": 1700, "lines": [{"frequency_cm-1": 57, "symmetry": "E", "area_percent_of_strongest": 29, "kinetic_energy_and_motion": "Sb 44%, Ba 43%"}, {"frequency_cm-1": 96, "symmetry": "A1", "area_percent_of_strongest": 94, "kinetic_energy_and_motion": "Ba 49%, Sb 44%"}, {"frequency_cm-1": 96, "symmetry": "E", "area_percent_of_strongest": 65, "kinetic_energy_and_motion": "Sb 45%, Sr 29%, Ca 16%"}, {"frequency_cm-1": 97, "symmetry": "B1", "area_percent_of_strongest": 10, "kinetic_energy_and_motion": "Sr 100%"}, {"frequency_cm-1": 100, "symmetry": "E", "area_percent_of_strongest": 100, "kinetic_energy_and_motion": "Sb 60%, Ba 21%, Ca 15%"}, {"frequency_cm-1": 106, "symmetry": "A1", "area_percent_of_strongest": 6, "kinetic_energy_and_motion": "Sb 39%, Sr 27%, Ca 16%"}, {"frequency_cm-1": 114, "symmetry": "E", "area_percent_of_strongest": 39, "kinetic_energy_and_motion": "Ca 51%, Sr 34%"}, {"frequency_cm-1": 140, "symmetry": "A1", "area_percent_of_strongest": 26, "kinetic_energy_and_motion": "Sb 75%"}, {"frequency_cm-1": 163, "symmetry": "E", "area_percent_of_strongest": 6, "kinetic_energy_and_motion": "Sr 89%"}, {"frequency_cm-1": 197, "symmetry": "A1", "area_percent_of_strongest": 36, "kinetic_energy_and_motion": "Ca 71%, Sr 26%"}, {"frequency_cm-1": 292, "symmetry": "E", "area_percent_of_strongest": 15, "kinetic_energy_and_motion": "O 94%"}, {"frequency_cm-1": 302, "symmetry": "A1", "area_percent_of_strongest": 28, "kinetic_energy_and_motion": "O 88%; stretches Ca–O"}], "optical_modes_by_where_symmetry_allows_them": {"Raman": "B1", "Raman and infrared": "5A1 + 6E"}, "mean_electronic_permittivity": 7.52}, "structure": {"cell": {"a": 4.958, "c": 17.539}, "sites": [["Ba", "2a", 0, 0, 0], ["Sr", "4b", 0, 0.5, 0.182], ["Ca", "2a", 0, 0, 0.336], ["Sb", "2a", 0, 0, 0.5421], ["Sb", "2a", 0, 0, 0.8123], ["O", "2a", 0, 0, 0.2039]], "relaxed_in": "r²SCAN+rVV10", "starting_structure": "a calculated one from the Open Quantum Materials Database"}, "ground_state": {"method": "r²SCAN+rVV10", "program": "dft", "energy_above_hull_meV_per_atom": 80, "magnetic_order": "none"}, "notes_on_the_results": {"notes": ["The line at 96 cm⁻¹ is 94% as strong as the strongest, so a small error could make them change places.", "For the three strongest lines, the sites with at least 15% of the kinetic energy are: Sb1 (60%), Ba (21%) and Ca (15%) in the E line at 100 cm⁻¹; Ba (49%) and Sb1 (40%) in the A1 line at 96 cm⁻¹; Sb2 (44%), Sr (29%) and Ca (16%) in the E line at 96 cm⁻¹. An element's sites are numbered in the structure's order.", "With a least direct gap of only 1.20 eV in r²SCAN+rVV10, the Raman strengths are rough, and in our test a gap of 1.2 eV gave ZnO the wrong strongest line. They grow fast as a gap narrows, so any error in the gap shows in them, and a laser of 2.33 eV that is near the real gap, or above it, gives other strengths, by resonance.", "Polar modes are given at their transverse frequencies, with only the Raman area that is scattered within about 15 cm⁻¹ of those. Their longitudinal and oblique waves scatter at other frequencies, up to 337 cm⁻¹, and are left out of the lines, the total and the shares."]}, "run_times": {"this_property": ["r²SCAN+rVV10 finite-difference Γ-point phonons with their ground state (7 atoms, 100 k-points): 39 s on 16 vCPUs (Intel Xeon).", "r²SCAN DFPT permittivity and Born charges with their ground state (7 atoms, 100 k-points, 600-point k-mesh for the density and further k-points of its own for the field's response): 55 s on 16 vCPUs (AMD EPYC).", "r²SCAN DFPT Raman tensors and χ⁽²⁾ with their ground state (7 atoms, 5×5×5 k-mesh, 14×14×14 k-mesh for the density and further k-points of its own for the field's response): 8.5 min on 16 vCPUs (Intel Xeon).", "Together these used 2.7 vCPU-hours."]}}